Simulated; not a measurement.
{"formula": "CuMg7O8", "space_group": "P4/mmm", "property": "band gap", "method": {"name": "HSE06, without phonons or spin–orbit coupling", "program": "dft", "known_error": "In our tests on nine magnetic oxides of copper, HSE06's gap was always wider than the measured one, by 1.4 eV on average."}, "notes": ["Whether the gap is direct is left open, since the calculated cell is nearly 8 copies of a smaller one, whose bands it folds together.", "The remaining notes are on the crystal's structure and ground state.", "Without a U, r²SCAN can turn an insulating oxide or halide with moments into a metal.", "r²SCAN can give a metal moments that are too large, or that the real one lacks, and can choose the wrong order."], "caution": "The crystal's structure or ground state is in some doubt; see the notes after the results.", "values": {"band_gap_eV": 0.81, "gap_type": null, "least_direct_gap_eV": null, "sizes_of_the_largest_moments_within_atomic_spheres_μB": {"Cu": 0.78}}, "structure": {"cell": {"a": 4.211, "c": 8.381}, "sites": [["Cu", "1a", 0, 0, 0], ["Mg", "1b", 0, 0, 0.5], ["Mg", "1c", 0.5, 0.5, 0], ["Mg", "1d", 0.5, 0.5, 0.5], ["Mg", "4i", 0, 0.5, 0.248], ["O", "2e", 0, 0.5, 0.5], ["O", "2f", 0, 0.5, 0], ["O", "2g", 0, 0, 0.2507], ["O", "2h", 0.5, 0.5, 0.2492]], "relaxed_in": "r²SCAN", "starting_structure": "a calculated one, made by putting other elements into a structure from the Materials Project or the Crystallography Open Database and relaxing it with the learned potential PET-OMat"}, "ground_state": {"method": "r²SCAN", "program": "dft", "energy_above_hull_meV_per_atom": 23, "band_gap_eV": 0.0, "magnetic_order": "ferromagnetic", "kind_of_order_is_decided_in_this_method": false}, "notes_on_the_results": {"notes": ["The structure was relaxed as a metal's, since r²SCAN leaves it no gap.", "The remaining notes are on the crystal's structure and ground state.", "The magnetic order is undecided, since the lowest states are too close to rank with confidence.", "The Cu ions lie on a symmetry axis and, by a rough count from the net moment, may have their d level partly filled, and no run started from a Jahn–Teller distortion that alternates from ion to ion. So r²SCAN could have missed a gap that needs such a distortion, or an order of the orbitals or charges.", "The ground state's Fermi level lies about 1.2 eV below a gap of about 1.9 eV, with 1 hole between them for every 16 atoms."]}, "run_times": {"this_property": ["HSE06 single point with band energies, 3 runs (16 atoms, 128 k-points, bands at 3 k-points, spin-polarised): 2.3 to 4.2 min each on 16 vCPUs, summing to 10 min.", "PBEsol+U single point, 6 runs (16 atoms, 18 k-points, spin-polarised): 5 to 9 s each on 4 vCPUs (AMD EPYC), summing to 39 s.", "PBEsol+U search for the lowest filling of the orbitals (16 atoms, 18 k-points, spin-polarised, light settings): 4 s on 4 vCPUs (AMD EPYC).", "Together these used 2.8 vCPU-hours."]}}